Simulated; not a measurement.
{"formula": "Sc3Zr3FeTe2", "space_group": "P-62m", "property": "magnetocrystalline anisotropy and orbital moments", "method": {"name": "r²SCAN with spin–orbit coupling, in the projected form, by second variation, summed by tetrahedra", "program": "dft", "known_error": "On 20 ferromagnetic metals in our tests, given their measured structures and orders, it had the measured easy direction for 16 and the anisotropy constant within a factor of two for 10, but another order can reverse its sign. r²SCAN has no unique form for spins that can tilt. On 60 random magnets with small cells, in the DFT code but with smearing, older PAW data and coarser k-meshes, the spin–orbit part in its multicollinear form, which we trust less, differed from the projected form's by a median of 21%, and had the other sign for 6. In the projected form, second variation came within 10% of self-consistent runs for 56 of the 58 of those that had both."}, "notes": ["The anisotropy is for 0 K, and includes the dipolar energy. We haven't tested the orbital moments against measurements.", "The remaining notes are on the crystal's structure and ground state.", "r²SCAN can give a metal moments that are too large, or that the real one lacks, and can choose the wrong order."], "caution": "Some of these results are doubtful; see the notes after them.", "values": {"anisotropy_constant_MJ_per_m3": 0.018, "anisotropy_energy_meV_per_magnetic_atom": 0.022, "easy_axis": "c", "direction_is_clear_of_the_k_point_error": false, "orbital_moments_μB": {"spins along c": {"Sc": -0.005, "Fe": 0.056}, "spins along [120]": {"Sc": -0.003, "Fe": 0.054}}}, "structure": {"cell": {"a": 7.753, "c": 3.677}, "sites": [["Sc", "3f", 0.2396, 0, 0], ["Zr", "3g", 0.598, 0, 0.5], ["Fe", "1b", 0, 0, 0.5], ["Te", "2c", "1/3", "2/3", 0]], "relaxed_in": "r²SCAN", "starting_structure": "a calculated one from the Open Quantum Materials Database"}, "ground_state": {"method": "r²SCAN", "program": "dft", "energy_above_hull_meV_per_atom": 95, "magnetic_order": "antiferromagnetic"}, "notes_on_the_results": {"notes": ["In the calculated order, spins are parallel out to 7.35 Å, and opposed in 2/3 of the Fe–Fe pairs at 7.75 Å and in 2/3 at 8.58 Å. The real crystal's pattern can be another.", "Spin–orbit coupling is added to the collinear state by second variation. In r²SCAN the spin moments within atomic spheres are Sc ±0.12; Zr ±0.06 and ±0.03; Fe ±2.28 μB.", "The easiest direction comes out as c. Spins along [120] cost 0.0217 meV per magnetic atom more, and along a, the hardest, 0.0222. The barrier between the first two is K = 0.0181 MJ/m³, to within about 0.0226 from the k-points and how they are summed. K is too near its error, so which direction is easier isn't settled. The order has less symmetry than the crystal, and this is for the domain whose spins are reversed by the shortest step along [110] and kept by that along a.", "In meV per magnetic atom, the energy along [120] less that along c is made of +0.042 from spin–orbit coupling in second variation with smearing, −0.022 from removing the smearing and +0.002 from the dipolar fields between the atoms (without a sample's shape). Half the change in each element's spin–orbit energy is Sc −0.009, Zr +0.188, Fe −0.151, Te +0.015. That splits what two elements cause together equally between them, and would add up to the first part if second order were exact. The shares leave out what removing the smearing adds, so they are at best a rough guide to which element causes the anisotropy.", "Orbital moments are means over a site's atoms, projected on orthogonalised (Löwdin) atomic orbitals, in second variation, and positive where parallel to the atom's spin.", "The elements' parts nearly cancel, so second variation may be far off a self-consistent result.", "The dipolar part is summed over the spin density of the run without spin–orbit coupling. It leaves out each atom's field on itself, taking an atom to be all the points that lie nearest to it. With touching spheres as the atoms, it would be −0.0026 meV per magnetic atom, in place of +0.0018.", "In its projected form, r²SCAN sees the spin density only along the direction that is being tested, so a tilt of the spins away from that direction has no exchange field.", "The finest k-mesh has 1,200 points. The directions' energies are summed on it by tetrahedra, which have no smearing but converge more slowly with the k-mesh. The density, the spin and orbital moments and the elements' shares have a Gaussian smearing of 0.1 eV. The PAW data and the cutoff, of 561 eV, are the defaults of the DFT code."]}, "run_times": {"this_property": ["r²SCAN single point (18 atoms, 150 k-points, spin-polarised): 2.0 min on 8 vCPUs (Intel Xeon).", "NumPy and SciPy, dipolar sum over the spin density: 26 s on 8 vCPUs (Intel Xeon).", "r²SCAN single point with force-theorem magnetic anisotropy, continued from the converged state (18 atoms, 150 k-points, 1,200-point k-mesh for the non-self-consistent bands, spin-polarised): 33 min on 8 vCPUs (Intel Xeon).", "Together these used 4.7 vCPU-hours."]}}